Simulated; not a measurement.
{"formula": "K2Cr2PuS6", "space_group": "C2/m", "property": "orbital make-up of the electronic states", "method": {"name": "r²SCAN, with Löwdin's projections of the states", "program": "our DFT code", "known_error": "In our tests on 61 crystals, our DFT code and VASP agreed within 0.05 eV on a centre and 1 point on a share nine times in ten, but another choice of orbitals often changes a share by 10 to 60% of itself, and typically moves a centre by 0.1 eV, or by 0.3 for an early metal's d and 0.7 for a metal's p."}, "notes": ["Our DFT code projects the states on free atoms' orbitals, made orthogonal by Löwdin's method, and our own script averages over energy, so counts and shares are approximate.", "A shell's centre is the mean energy of the middle 80% of its filled states, over all its element's atoms, and its marks are the means around their 10% and 90% points. Its count includes its share of the bonds, so a formally empty shell has one too.", "Energies are from the valence-band top, and states are counted down to −12 eV, or −17 for K 3p, Cr 3d, Pu 6d and S 3p. A shell may have gaps between its marks, so its centre is a mean and needn't be a level. Weight in a distant band can pull a mark far out, and the centre too.", "In reality the 5f states of Pu are much changed by spin–orbit coupling and by correlation, which are left out, so their figures are only a rough guide.", "The shares of the highest filled and the lowest empty state are means over any states that are degenerate with them. Those within 0.3 eV can differ, since a flatter band nearby can outweigh that state.", "The rest of the states lies in shells that aren't named, such as most elements' outer s, or in no orbital, as between the atoms. Most metals' empty p shells aren't projected on, so their neighbours' counts and shares take in part of that weight.", "The d shell of Pu is wide enough to take in part of the neighbours' states, so its weight in the filled states can be too high.", "The remaining notes are on the crystal's structure and ground state.", "A partly filled 5f shell has several states in r²SCAN, and a calculation can end in one that is up to 0.1 eV per atom above the lowest, with another gap and another ranking of the magnetic orders.", "r²SCAN puts the filled 5f levels of plutonium too high and the empty ones too low, so the real gap may be much wider than r²SCAN's.", "r²SCAN can choose the wrong magnetic order, or give one to a crystal that really has none."], "caution": "The crystal's structure or ground state is in some doubt; see the notes after the results.", "structure": {"cell": {"a": 6.267, "b": 11.203, "c": 7.739, "beta": 105.43}, "sites": [["K", "4g", 0, 0.1616, 0], ["Cr", "4h", 0, 0.3344, 0.5], ["Pu", "2c", 0, 0, 0.5], ["S", "4i", 0.3039, 0, 0.3128], ["S", "8j", 0.2357, 0.1821, 0.6807]], "relaxed_in": "r²SCAN", "starting_structure": "a calculated one from the Alexandria database"}, "values": {"filled_shells": {"K 3p": {"electrons_per_atom": 6.0, "centre_eV": -14.0, "lower_mark_eV": -14.2, "upper_mark_eV": -13.7}, "Cr 3d": {"electrons_per_atom": 4.7, "centre_eV": -2.22, "lower_mark_eV": -4.8, "upper_mark_eV": -0.9}, "Pu 6d": {"electrons_per_atom": 2.4, "centre_eV": null, "lower_mark_eV": null, "upper_mark_eV": -1.8}, "Pu 5f": {"electrons_per_atom": 5.1, "centre_eV": -1.06, "lower_mark_eV": -2.3, "upper_mark_eV": -0.2}, "S 3p": {"electrons_per_atom": 4.7, "centre_eV": -2.61, "lower_mark_eV": -4.2, "upper_mark_eV": -1.1}}, "shares_within_0.3_eV_of_the_valence_band_top_percent": {"Pu 5f": 58, "S 3p": 28, "Cr 3d": 11, "the rest": 2}, "shares_within_0.3_eV_of_the_conduction_band_bottom_percent": {"Pu 5f": 67, "S 3p": 23, "Cr 3d": 7, "the rest": 3}, "shares_of_the_highest_filled_state_percent": {"Pu 5f": 67, "S 3p": 24, "Cr 3d": 7, "the rest": 1}, "shares_of_the_lowest_empty_state_percent": {"Pu 5f": 71, "Cr 3d": 13, "S 3p": 11, "Pu 6d": 1, "the rest": 4}, "other_spins_edge_below_the_valence_band_top_eV": 0.67, "other_spins_edge_above_the_conduction_band_bottom_eV": 1.23, "top_and_bottom_have_opposite_spins": false}, "ground_state": {"method": "r²SCAN", "program": "our DFT code", "energy_above_hull_meV_per_atom": 10, "magnetic_order": "ferromagnetic", "kind_of_order_is_decided_in_this_method": false}, "notes_on_the_results": {"notes": ["Part of Pu 6d lies far down, among the s bands, which pull its lower mark down to −12.6 eV, and can pull its centre too, which comes out at −5.43 eV, so neither is given as a value.", "The highest energy at which K 3p holds most of the states is −13.83 eV, and the next band begins 0.20 eV above that.", "The remaining notes are on the crystal's structure and ground state.", "The ground state's moments on plutonium are the spins alone, without the orbital moments that spin–orbit coupling brings. The real moments on plutonium, and their order, may be quite different, or they may vanish.", "The magnetic order is undecided, since the lowest states are too close to rank with confidence."]}, "run_times": {"this_property": ["Our DFT code, r²SCAN single point with density of states (11 atoms, 144 k-points, 968-point k-mesh for the density of states, spin-polarised): 60 s on 16 vCPUs (AMD EPYC)."]}}